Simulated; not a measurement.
{"title": "First ligand exchange, on β-Si₃N₄(0001) with 6.0 NH₂ and 6.0 NH per nm²: SiBr₄ binds at N–H and loses Br as HBr", "sort": "first ligand exchange", "process": "Steps of this sort occur in a precursor's half-cycle of atomic layer deposition. These molecules and this surface are one of many combinations that were calculated for comparison, and need not be a working process.", "equation": "N–H* + SiBr₄ → N–SiBr₃* + HBr", "notation": "A star marks what is bound to the surface.", "surface": "β-Si₃N₄(0001) with 6.0 NH₂ and 6.0 NH per nm²", "molecules": ["SiBr₄, silicon tetrabromide", "HBr, hydrogen bromide"], "series": [{"series": "on several surfaces: SiBr₄ binds at X–H and loses Br as HBr", "what_changes": "the surface", "here": "β-Si₃N₄(0001) with 6.0 NH₂ and 6.0 NH per nm²"}, {"series": "on β-Si₃N₄(0001) with 6.0 NH₂ and 6.0 NH per nm²: MBr₄ binds at N–H and loses Br as HBr", "what_changes": "the central atom M", "here": "Si"}, {"series": "on β-Si₃N₄(0001) with 6.0 NH₂ and 6.0 NH per nm²: SiL₄ binds at N–H and loses L as HL", "what_changes": "the ligand L", "here": "Br"}], "method": {"slab": "The slab was cut from the bulk crystal, with five atomic planes. Its lowest layers are held at the bulk's places, and their cut bonds are capped with H. Its top was annealed with the learned potential PET-MAD-S 1.6, and r²SCAN+rVV10 then chose among several forms. The cell has r²SCAN+rVV10's own lattice constants. The crystal's own narrow channels run straight through the slab, to its held back. For this record DFT relaxed all but the 60 held atoms of the slab's 159 (Si₄₅N₆₉H₄₅), in a periodic cell of 13.16 by 13.16 Å at 120° (1.50 nm²) that is 27.5 Å high. Any DFT that went into making the slab beforehand, as for its lattice constants, was done in our DFT code, another plane-wave PAW code.", "dft": "Plane-wave PAW DFT in VASP 6.6.1, with a cutoff of 500 eV, the Γ point alone, Gaussian smearing of 0.01 eV and a dipole correction. Each gas is one molecule in a box, at the same cutoff. The PAW datasets are VASP's Br_GW, H_GW, N_GW_new and Si, whose projectors are applied in real space on slabs. Structures were converged on r²SCAN+rVV10's own forces, to 0.03 eV/Å unless a doubt says otherwise, by our optimiser, in which a learned potential only chooses the next point. Each energy is then a single point from a fresh start, with its total moment held at a whole number. Where a closed shell on a slab had orbitals that polarise easily, or a narrow gap, a start with opposed moments was tried too, and a triplet if that won, if the gap was narrow or, in r²SCAN+rVV10, if one atom had filled and empty levels close together. A molecule with a small gap was tried at other total moments. Other methods began from r²SCAN+rVV10's moments, and on a slab kept an open shell's total. The lowest state is given, and that search can miss a lower one. The values in HSE06-D3(BJ), rev-vdW-DF2 and RPBE are such single points on r²SCAN+rVV10's structures, and not those methods' own minima or saddles. RPBE has no dispersion term, so can put a state that dispersion binds, as it does a large adsorbed molecule, far too high. Short launches in RPBE start each run, seed its spins, and print the charges of r²SCAN+rVV10's orbitals, which they then hold still. Their energies and forces, of which VASP can warn, aren't used.", "search": "Paths were searched with the potential PET-MAD (PET-MAD-S 1.6, learned from r²SCAN without spin), with D3(BJ) added. From 16 choices of reacting atoms it relaxed 215 poses with the bonds half made, tried to climb from 32 of them to saddles, and drove the bonds from 20 other starts, and found 13 paths, repeats included. The choices were of these sorts: at an NH₂ bonded to one Si, with that group's own hydrogen; at an NH₂ bonded to one Si, with the proton brought to an NH bonded to two Si; at an NH₂ bonded to one Si, with the proton brought to an NH₂ bonded to one Si; at an NH bonded to two Si, with that group's own hydrogen; at an NH bonded to two Si, with the proton brought to an NH₂ bonded to one Si; at an NH bonded to two Si, with the proton brought to an NH bonded to two Si. A second learned potential made 159 further searches for saddles and relaxed 200 poses of the adsorbed gas. 7 of the lowest paths were then tried in DFT. The record gives one that runs downhill from the gas if there is one, and otherwise the lowest, preferring those without side reactions. Each saddle has a negative curvature in DFT, and was followed down on both sides. A lower path, or another reaction altogether, may exist. Any barrier between the gas and the path's start wasn't searched for in DFT.", "clusters": "A value “on a cluster” is the slab's in HSE06-D3(BJ), plus the named method's less HSE06-D3(BJ)'s on H11Br4N3Si4, which is cut from each structure around the reacting atoms, with H on its 8 cut bonds. A gas is its own cluster. Those runs are PySCF's, all-electron and scalar-relativistic (X2C), with density fitting and no counterpoise correction. The functionals are in x2c-TZVPPall with added diffuse functions, and the VV10 and rVV10 terms are evaluated on densities that were converged without them. Whatever the cluster leaves out, such as most of a molecule's binding by dispersion, stays the hybrid's. As a test of the cut, the change from r²SCAN+rVV10 to HSE06-D3(BJ) in the barrier differs by 0.02 eV between cluster and slab, or 5% of that value. In six other cases, ωB97M-V's values on a cluster lay a mean 0.07 eV (6%) from its values on the whole slab in our DFT code, mostly binding more, and 0.19 eV (25%) for one adsorption.", "zero_point_terms": "They are harmonic, from the vibrations of 13 atoms at and around the reacting bonds, with all the others held. Each is for r²SCAN+rVV10's own states, and needn't suit a method whose value is between others. DFT's are from central differences of 0.03 Å, which soften the turning of an X–H, so that a free H₂'s or HF's reads up to about 200i cm⁻¹. "}, "known_errors": ["This sort of step missed our check against measurements. Against 4 measured apparent activation energies, of silanes with silica's OH and of water with Al–CH₃, with zero-point terms added, r²SCAN+rVV10 was off by 0.27 eV on average (31% of their mean size), and too low in 2. On the same structures the error was 0.26 eV (30%) in HSE06-D3(BJ), 0.28 eV (33%) in rev-vdW-DF2, 0.48 eV (56%) in RPBE. Of 5 differences over 0.3 eV between those cases, r²SCAN+rVV10 had the right sign in 3, and was off by 0.45 eV (55%) on average. One reference was measured in supercritical CO₂, and one is our slope through two measured rates. No barrier of a metal precursor, or on a nitride, was checked. As a rough test of energies, one molecule's ligand exchanges in r²SCAN+rVV10 released this share of a whole cycle's measured heat, which includes the film's condensation: 72% for Al₂O₃. These checks, and any counts of repeated searches, are from calculations in our DFT code, another code. On our DFT code's structures for 81 cases, VASP's barriers and energies differed from that code's by a mean 0.016 eV in r²SCAN+rVV10 (1.4% of their mean size), by 0.009 eV or less in HSE06-D3(BJ) and RPBE (under 1%), and by 0.031 eV in rev-vdW-DF2 (3%). In the 38 quickest of 64 cases that were repeated whole, r²SCAN+rVV10's values differed by a median 0.013 eV (1%). But three of those searches ended with another path or site, and had values up to fourfold, or 1.5 eV, apart.", "In 97 random steps of this kind, searched with one potential, a second search with twice the tries found a path more than 0.1 eV lower, or one with no barrier, in 16, where barriers averaged 0.9 eV. Three slower ones hadn't ended, and neither search can find a mechanism that wasn't among its routes.", "In our DFT code, a finer k-mesh moved barriers and reaction energies by under 0.01 eV on average (under 1%), and by 0.17 eV at most.", "Energies are electronic ones, extrapolated to no smearing, with no zero-point, thermal or entropy terms and no spin–orbit coupling. They hold for this slab and coverage, and the slab's size wasn't varied for this case."], "doubts": ["Some of these results are doubtful; see the notes after them."], "reacting_bonds": {"site_and_mechanism": "at an NH₂ bonded to one Si, with the proton brought to an NH bonded to two Si (as the search began, since a pair that it drew together doesn't meet on the path)", "bonds_to_form": ["Si160–N134"], "bonds_to_break": ["N134–H137", "Si160–Br161"], "pairs_that_the_search_drew_together": ["H137–Br161", "H137–N104"]}, "outcome": "Three saddles were found on the path.", "values": [{"quantity": "barrier", "definition": "The energy of saddle 1 less that of the adsorbed complex. It's the path's largest rise from a minimum to a later saddle. The path itself starts 0.07 eV above the latter, and no barrier between those two was calculated. In RPBE, another of the path's saddles or minima gives a larger value, which is the one given.", "eV": {"r²SCAN+rVV10": 0.34, "HSE06-D3(BJ)": 0.29, "rev-vdW-DF2": 0.32, "RPBE": 1.01, "ωB97M-V on a cluster": 0.31}, "agreement": "The slab's 3 methods with dispersion span 0.05 eV, or 15% of r²SCAN+rVV10's value.", "zero_point_term_to_add_eV": {"r²SCAN+rVV10": 0.02}}, {"quantity": "saddle's energy from the gas", "definition": "The energy of saddle 1 less that of the reactants apart. It's negative where the saddle lies below the gas's level. In RPBE, another of the path's saddles or minima gives a larger value, which is the one given.", "eV": {"r²SCAN+rVV10": -0.11, "HSE06-D3(BJ)": -0.29, "rev-vdW-DF2": -0.08, "RPBE": 1.29, "ωB97M-V on a cluster": -0.24}, "agreement": "The slab's 3 methods with dispersion agree on the sign, and span 0.21 eV, or 191% of r²SCAN+rVV10's value. RPBE, without dispersion, has the opposite sign to r²SCAN+rVV10.", "zero_point_term_to_add_eV": {"r²SCAN+rVV10": 0.03}}, {"quantity": "reverse barrier", "definition": "The energy of saddle 1 less that of intermediate 3. It's the largest such rise on the way back from the path's end. In RPBE, another of the path's saddles or minima gives a larger value, which is the one given.", "eV": {"r²SCAN+rVV10": 0.35, "HSE06-D3(BJ)": 0.47, "rev-vdW-DF2": 0.33, "RPBE": 0.17, "ωB97M-V on a cluster": 0.36}, "agreement": "The slab's 3 methods with dispersion span 0.14 eV, or 40% of r²SCAN+rVV10's value.", "zero_point_term_to_add_eV": {"r²SCAN+rVV10": 0.0}}, {"quantity": "largest rise", "definition": "Each method's own largest rise from one state to a later one, between the reactants and the products, among the states that it calculated. In r²SCAN+rVV10 it's from the adsorbed complex to saddle 1.", "eV": {"r²SCAN+rVV10": 0.34, "HSE06-D3(BJ)": 0.29, "rev-vdW-DF2": 0.32, "RPBE": 1.29, "ωB97M-V on a cluster": 0.31}, "agreement": "The slab's 3 methods with dispersion span 0.05 eV, or 15% of r²SCAN+rVV10's value.", "zero_point_term_to_add_eV": {"r²SCAN+rVV10": 0.02}}, {"quantity": "adsorption energy", "definition": "The energy of the adsorbed complex less that of the reactants apart. It's negative where the gas binds, before it reacts. Places near the reacting sites were searched, and DFT also began from the lowest pose of a separate search over the whole face.", "eV": {"r²SCAN+rVV10": -0.44, "HSE06-D3(BJ)": -0.58, "rev-vdW-DF2": -0.4, "RPBE": 0.27, "ωB97M-V on a cluster": -0.56}, "agreement": "The slab's 3 methods with dispersion agree on the sign, and span 0.18 eV, or 41% of r²SCAN+rVV10's value. RPBE, without dispersion, has the opposite sign to r²SCAN+rVV10.", "zero_point_term_to_add_eV": {"r²SCAN+rVV10": 0.01}}, {"quantity": "reaction energy", "definition": "The energy of the products apart less that of the reactants apart. It's negative where the step releases energy. The surface after was relaxed from this path's end, and may not be in its lowest form.", "eV": {"r²SCAN+rVV10": -0.39, "HSE06-D3(BJ)": -0.58, "rev-vdW-DF2": -0.34, "RPBE": 0.41, "ωB97M-V on a cluster": -0.55}, "agreement": "The slab's 3 methods with dispersion agree on the sign, and span 0.24 eV, or 62% of r²SCAN+rVV10's value. RPBE, without dispersion, has the opposite sign to r²SCAN+rVV10.", "zero_point_term_to_add_eV": {"r²SCAN+rVV10": -0.14}}, {"quantity": "reaction energy before anything leaves", "definition": "The energy of the path's end less that of the reactants apart. At the path's end the acid is a salt, with its proton on N104, 3.1 Å from the halide.", "eV": {"r²SCAN+rVV10": -0.31, "HSE06-D3(BJ)": -0.57, "rev-vdW-DF2": -0.19, "RPBE": 1.29, "ωB97M-V on a cluster": -0.5}, "agreement": "The slab's 3 methods with dispersion agree on the sign, and span 0.38 eV, or 123% of r²SCAN+rVV10's value. RPBE, without dispersion, has the opposite sign to r²SCAN+rVV10.", "zero_point_term_to_add_eV": {"r²SCAN+rVV10": 0.04}}, {"quantity": "desorption energy of what leaves", "definition": "The energy of the products apart less that of the path's end. It includes the surface's relaxation afterwards, and no barrier to it was searched for. At the path's end the acid is a salt, with its proton on N104, 3.1 Å from the halide.", "eV": {"r²SCAN+rVV10": -0.08, "HSE06-D3(BJ)": -0.02, "rev-vdW-DF2": -0.15, "RPBE": -0.88, "ωB97M-V on a cluster": -0.06}, "agreement": "The slab's 3 methods with dispersion agree on the sign, and span 0.13 eV. RPBE, without dispersion, has the same sign as r²SCAN+rVV10.", "zero_point_term_to_add_eV": {"r²SCAN+rVV10": -0.17}}], "rate_constants": {"about": "log₁₀ of rates in s⁻¹ over one saddle at one site, by harmonic transition-state theory. Each takes its method's energies, and r²SCAN+rVV10's quantum vibrations of the atoms that the zero-point terms cover, with those under 50 cm⁻¹ raised to that. The spread is that of the methods with dispersion. It isn't the whole error, since tunnelling, other paths, anharmonic motion and the other atoms' entropy are left out. None is given where a barrier is too low for the theory, or from a molecule that the method binds by under 3kT. They haven't been checked against measurements, and aren't rates of growth or etching.", "tables": [{"of": "From the gas over saddle 1. It's for a free site and an ideal gas at 1 Torr, and holds while adsorbed molecules mostly desorb again. None is given where they would mostly fill the site. In RPBE another saddle or minimum gives a larger rise, so there the step is probably slower.", "rates": [{"celsius": 100, "log10_per_second": {"r²SCAN+rVV10": 0.4, "HSE06-D3(BJ)": 2.9, "rev-vdW-DF2": 0.1, "RPBE": -14.7, "ωB97M-V on a cluster": 2.3}, "spread_in_decades": 2.8}, {"celsius": 200, "log10_per_second": {"r²SCAN+rVV10": 0.4, "HSE06-D3(BJ)": 2.3, "rev-vdW-DF2": 0.1, "RPBE": -11.6, "ωB97M-V on a cluster": 1.8}, "spread_in_decades": 2.2}, {"celsius": 300, "log10_per_second": {"r²SCAN+rVV10": 0.3, "HSE06-D3(BJ)": 1.9, "rev-vdW-DF2": 0.1, "RPBE": -9.5, "ωB97M-V on a cluster": 1.5}, "spread_in_decades": 1.8}, {"celsius": 400, "log10_per_second": {"r²SCAN+rVV10": 0.4, "HSE06-D3(BJ)": 1.7, "rev-vdW-DF2": 0.2, "RPBE": -8.0, "ωB97M-V on a cluster": 1.4}, "spread_in_decades": 1.5}]}, {"of": "From the adsorbed complex over saddle 1. The molecule can desorb instead, so this doesn't rank gases by how readily they react. In RPBE another saddle or minimum gives a larger rise, so there the step is probably slower.", "rates": [{"celsius": 100, "log10_per_second": {"r²SCAN+rVV10": 7.2, "HSE06-D3(BJ)": 7.8, "rev-vdW-DF2": 7.4, "RPBE": null, "ωB97M-V on a cluster": 7.5}, "spread_in_decades": 0.6}, {"celsius": 200, "log10_per_second": {"r²SCAN+rVV10": 8.2, "HSE06-D3(BJ)": 8.7, "rev-vdW-DF2": 8.4, "RPBE": null, "ωB97M-V on a cluster": 8.4}, "spread_in_decades": 0.5}, {"celsius": 300, "log10_per_second": {"r²SCAN+rVV10": 8.8, "HSE06-D3(BJ)": 9.2, "rev-vdW-DF2": 9.0, "RPBE": null, "ωB97M-V on a cluster": 9.0}, "spread_in_decades": 0.4}, {"celsius": 400, "log10_per_second": {"r²SCAN+rVV10": 9.3, "HSE06-D3(BJ)": 9.6, "rev-vdW-DF2": 9.4, "RPBE": null, "ωB97M-V on a cluster": 9.4}, "spread_in_decades": 0.3}]}]}, "notes": ["Where two minima follow each other on the path, the saddle between them wasn't located. They can differ in conformation or in bonding.", "A separate search over sites and conformers found no product of this equation alone that lies more than 0.05 eV below this path's.", "HSE06-D3(BJ)'s exact exchange is on VASP's coarser grid (PRECFOCK = Fast). "], "states": {"about": "All of these are r²SCAN+rVV10's, unless a key names another method. An atom's number is its place in the cell, and a bonded neighbour is any atom within about 1.3 times the sum of the covalent radii, which at a saddle can be a mere contact. Energies count from the surface before the step, with any arriving gas far away. An imaginary wavenumber is from DFT's curvature along a direction that the optimiser's model gave, so its size is roughly a lower limit. Stiff vibrations are the harmonic ones above 1300 cm⁻¹, of the atoms around the reacting bonds alone. A slab's gap and edges are those of the whole thin slab at its k-points, surface states and underside included, so they aren't the material's own. Where a molecule has no bound empty level, its LUMO is a state of its box. The dipole is the whole cell's, and is positive where its positive end is on top. Bader's charges are from VASP's smooth valence density, in basins that critic2 found, and in tests lay up to 0.23 e from those of our DFT code (about 6% of Si's, and 10% of H's). ", "in_order": [{"state": "the surface before the step", "is": "a minimum", "lengths_Å": {"N134–H137": 1.01, "H137–N104": 3.8}, "stiff_vibrations_per_cm": [1527, 3393, 3502, 3602], "bonded_neighbours_Å": {"N104": "H128 1.02, Si68 1.71, Si91 1.71", "N134": "H140 1.01, H137 1.01, Si86 1.73", "H137": "N134 1.01"}, "bader_charges_e": {"N104": -2.02, "N134": -1.65, "H137": 0.41}, "gap_eV": {"r²SCAN+rVV10": 3.7, "HSE06-D3(BJ)": 4.14}, "band_edges_from_the_vacuum_eV": {"r²SCAN+rVV10": {"highest_filled": -4.24, "lowest_empty": -0.54}, "HSE06-D3(BJ)": {"highest_filled": -4.87, "lowest_empty": -0.73}}, "dipole_e_Å": 0.75}, {"state": "the arriving gas", "is": "a molecule of SiBr₄", "lengths_Å": {"Si160–Br161": 2.19}, "bonded_neighbours_Å": {"Si160": "Br164 2.19, Br162 2.19, Br163 2.19, Br161 2.19", "Br161": "Si160 2.19"}, "bader_charges_e": {"Si160": 2.59, "Br161": -0.65}, "homo_lumo_gap_eV": {"r²SCAN+rVV10": 5.37, "HSE06-D3(BJ)": 6.1}}, {"state": "the adsorbed complex", "is": "a minimum off the path, the lowest that was found with the gas whole, which may lie at another site", "energy_eV": -0.44, "lengths_Å": {"Si160–Br161": 2.2, "Br161–H149": 3.04, "Br163–H141": 3.06}, "stiff_vibrations_per_cm": [1526, 3394, 3504, 3604], "bonded_neighbours_Å": {"H141": "N135 1.01", "H149": "N143 1.01", "Si160": "Br162 2.19, Br164 2.20, Br161 2.20, Br163 2.20", "Br161": "Si160 2.20", "Br163": "Si160 2.20"}, "bader_charges_e": {"H141": 0.47, "H149": 0.47, "Si160": 2.58, "Br161": -0.64, "Br163": -0.64, "sum over the atoms from the gas": 0.0}, "gap_eV": {"r²SCAN+rVV10": 1.92, "HSE06-D3(BJ)": 2.73}, "dipole_e_Å": 0.69}, {"state": "the path's start", "is": "a minimum", "energy_eV": -0.37, "lengths_Å": {"Si160–N134": 3.9, "N134–H137": 1.01, "Si160–Br161": 2.2, "H137–Br161": 2.86, "H137–N104": 3.79}}, {"state": "saddle 1", "is": "a saddle", "energy_eV": -0.11, "lengths_Å": {"Si160–N134": 2.54, "N134–H137": 1.02, "Si160–Br161": 2.23, "H137–Br161": 2.77, "H137–N104": 2.73}, "angles_deg": {"H137–N134–Si160": 93, "Br161–Si160–N134": 81}, "stiff_vibrations_per_cm": [1577, 3368, 3394, 3480], "bonded_neighbours_Å": {"N104": "H128 1.02, Si68 1.71, Si91 1.71", "N134": "H137 1.02, H140 1.02, Si86 1.78", "H137": "N134 1.02", "Si160": "Br164 2.22, Br162 2.22, Br161 2.23, Br163 2.27", "Br161": "Si160 2.23"}, "bader_charges_e": {"N104": -2.02, "N134": -1.62, "H137": 0.43, "Si160": 2.52, "Br161": -0.65}, "gap_eV": {"r²SCAN+rVV10": 2.3, "HSE06-D3(BJ)": 3.14}, "dipole_e_Å": -0.07}, {"state": "intermediate 1", "is": "a minimum", "energy_eV": -0.18, "lengths_Å": {"Si160–N134": 2.08, "N134–H137": 1.02, "Si160–Br161": 2.26, "H137–Br161": 2.7, "H137–N104": 2.65}}, {"state": "intermediate 2", "is": "a minimum", "energy_eV": -0.41, "lengths_Å": {"Si160–N134": 1.85, "N134–H137": 1.06, "Si160–Br161": 2.36, "H137–Br161": 2.77, "H137–N104": 1.74}}, {"state": "saddle 2", "is": "a saddle", "energy_eV": -0.29, "lengths_Å": {"Si160–N134": 1.81, "N134–H137": 1.28, "Si160–Br161": 2.36, "H137–Br161": 2.98, "H137–N104": 1.32}, "angles_deg": {"H137–N134–Si160": 118, "Br161–Si160–N134": 91}, "imaginary_wavenumber_per_cm": 947, "stiff_vibrations_per_cm": [1512, 1626, 3137, 3352], "bonded_neighbours_Å": {"N104": "H128 1.04, H137 1.32, Si68 1.77, Si91 1.78", "N134": "H140 1.03, H137 1.28, Si160 1.81, Si86 1.83", "H137": "N134 1.28, N104 1.32", "Si160": "N134 1.81, Br162 2.26, Br163 2.28, Br161 2.36, Br164 2.45", "Br161": "Si160 2.36"}, "bader_charges_e": {"N104": -1.94, "N134": -1.86, "H137": 0.51, "Si160": 2.6, "Br161": -0.68}, "gap_eV": {"r²SCAN+rVV10": 3.34, "HSE06-D3(BJ)": 4.18}, "dipole_e_Å": -0.54}, {"state": "intermediate 3", "is": "a minimum", "energy_eV": -0.45, "lengths_Å": {"Si160–N134": 1.75, "N134–H137": 1.74, "Si160–Br161": 2.39, "H137–Br161": 3.17, "H137–N104": 1.06}, "stiff_vibrations_per_cm": [1601, 2690, 2980, 3387], "bonded_neighbours_Å": {"N104": "H128 1.05, H137 1.06, Si68 1.80, Si91 1.82", "N134": "H140 1.02, Si160 1.75, Si86 1.77", "H137": "N104 1.06", "Si160": "N134 1.75, Br162 2.27, Br163 2.28, Br161 2.39, Br164 2.48", "Br161": "Si160 2.39"}, "bader_charges_e": {"N104": -1.89, "N134": -1.95, "H137": 0.53, "Si160": 2.61, "Br161": -0.69}, "gap_eV": {"r²SCAN+rVV10": 3.67, "HSE06-D3(BJ)": 4.49}, "dipole_e_Å": -0.75}, {"state": "saddle 3", "is": "a saddle", "energy_eV": -0.3, "lengths_Å": {"Si160–N134": 1.72, "N134–H137": 1.79, "Si160–Br161": 3.01, "H137–Br161": 3.09, "H137–N104": 1.05}, "angles_deg": {"H137–N134–Si160": 123, "Br161–Si160–N134": 81}, "stiff_vibrations_per_cm": [1561, 2903, 3223, 3345], "bonded_neighbours_Å": {"N104": "H128 1.03, H137 1.05, Si68 1.81, Si91 1.83", "N134": "H140 1.03, Si160 1.72, Si86 1.78", "H137": "N104 1.05", "Si160": "N134 1.72, Br163 2.21, Br162 2.22, Br164 2.30", "Br161": "none"}, "bader_charges_e": {"N104": -1.84, "N134": -1.95, "H137": 0.53, "Si160": 2.68, "Br161": -0.71}, "gap_eV": {"r²SCAN+rVV10": 3.57, "HSE06-D3(BJ)": 4.4}, "dipole_e_Å": -0.54}, {"state": "the path's end", "is": "a minimum", "energy_eV": -0.31, "lengths_Å": {"Si160–N134": 1.71, "N134–H137": 1.84, "Si160–Br161": 3.32, "H137–Br161": 3.14, "H137–N104": 1.04}, "stiff_vibrations_per_cm": [1554, 3030, 3190, 3329], "bonded_neighbours_Å": {"N104": "H128 1.04, H137 1.04, Si68 1.81, Si91 1.84", "N134": "H140 1.03, Si160 1.71, Si86 1.78", "H137": "N104 1.04", "Si160": "N134 1.71, Br163 2.20, Br162 2.21, Br164 2.26", "Br161": "none"}, "bader_charges_e": {"N104": -1.85, "N134": -1.96, "H137": 0.53, "Si160": 2.73, "Br161": -0.74}, "gap_eV": {"r²SCAN+rVV10": 3.71, "HSE06-D3(BJ)": 4.5}, "dipole_e_Å": -0.49}, {"state": "the surface after the step", "is": "a minimum", "lengths_Å": {"Si160–N134": 1.66}, "stiff_vibrations_per_cm": [2923, 3278], "bonded_neighbours_Å": {"N104": "H128 1.03, Si68 1.72, Si91 1.73", "N134": "H140 1.05, Si160 1.66, Si86 1.75", "Si160": "N134 1.66, Br162 2.22, Br164 2.22, Br163 2.23"}, "bader_charges_e": {"N104": -2.0, "N134": -2.07, "Si160": 2.74}, "gap_eV": {"r²SCAN+rVV10": 3.25, "HSE06-D3(BJ)": 3.99}, "band_edges_from_the_vacuum_eV": {"r²SCAN+rVV10": {"highest_filled": -4.88, "lowest_empty": -1.62}, "HSE06-D3(BJ)": {"highest_filled": -5.5, "lowest_empty": -1.51}}, "dipole_e_Å": 0.23}, {"state": "the leaving gas", "is": "a molecule of HBr", "lengths_Å": {"H137–Br161": 1.42}, "stiff_vibrations_per_cm": [2647], "bonded_neighbours_Å": {"H137": "Br161 1.42", "Br161": "H137 1.42"}, "bader_charges_e": {"H137": 0.13, "Br161": -0.13}, "homo_lumo_gap_eV": {"r²SCAN+rVV10": 6.78, "HSE06-D3(BJ)": 7.31}}]}, "structures": {"about": "Positions in Å of the reacting groups and the atoms that hold them, with the vacuum along +z. The slab is periodic in its plane, so two bonded atoms may be printed a cell apart. The minima and saddles are r²SCAN+rVV10's.", "the path's start": "Si68 2.67 7.40 11.55; Si86 1.54 9.81 13.01; Si91 1.14 5.16 13.02; N104 2.17 6.53 12.94; H128 2.92 6.49 13.62; N134 2.14 8.98 14.40; H137 2.18 9.54 15.24; H140 1.81 8.04 14.59; Si160 1.30 9.15 18.21; Br161 3.15 10.28 17.82; Br162 1.54 7.10 17.47; Br163 0.91 9.11 20.36; Br164 -0.37 10.12 17.16", "saddle 1": "Si68 2.66 7.40 11.56; Si86 1.54 9.83 13.03; Si91 1.13 5.14 13.01; N104 2.17 6.51 12.93; H128 2.93 6.42 13.61; N134 1.94 8.89 14.49; H137 2.93 8.63 14.47; H140 1.47 7.99 14.37; Si160 1.91 9.06 17.03; Br161 3.87 10.05 16.66; Br162 1.96 6.84 16.82; Br163 1.91 9.19 19.29; Br164 -0.01 10.11 16.67", "saddle 2": "Si68 2.70 7.41 11.54; Si86 1.47 9.83 13.01; Si91 1.13 5.17 13.04; N104 2.22 6.58 13.02; H128 3.07 6.32 13.55; N134 1.54 8.67 14.42; H137 1.88 7.58 13.82; H140 0.53 8.52 14.49; Si160 2.01 8.87 16.15; Br161 4.14 7.94 15.73; Br162 1.37 7.08 17.38; Br163 3.00 10.66 17.15; Br164 -0.13 9.96 16.62", "saddle 3": "Si68 2.71 7.44 11.51; Si86 1.47 9.85 13.04; Si91 1.12 5.10 13.03; N104 2.24 6.55 13.02; H128 3.11 6.37 13.54; N134 1.49 8.83 14.50; H137 1.84 7.30 13.65; H140 0.51 8.50 14.48; Si160 1.74 9.03 16.19; Br161 4.30 7.61 15.49; Br162 1.44 7.18 17.37; Br163 3.21 10.46 17.01; Br164 -0.17 10.14 16.83", "the path's end": "Si68 2.71 7.44 11.51; Si86 1.45 9.86 13.05; Si91 1.13 5.10 13.03; N104 2.24 6.56 13.03; H128 3.12 6.39 13.56; N134 1.44 8.86 14.52; H137 1.84 7.29 13.65; H140 0.51 8.43 14.44; Si160 1.56 9.12 16.21; Br161 4.38 7.53 15.47; Br162 1.36 7.25 17.35; Br163 3.15 10.44 16.97; Br164 -0.30 10.23 16.86"}, "notes_on_the_results": {"doubts": ["The products apart lie below the path's end, so the surface or the molecule has rearranged, and the desorption energy is no plain binding energy."]}, "run_times": ["search for the step's paths with the learned potential PET-MAD and D3(BJ) (164 atoms): 11,229 s on 16 vCPUs (AMD EPYC).", "first guesses at the step's saddles with the learned potential PET-MAD and D3(BJ) (164 atoms): 996 s on 16 vCPUs (AMD EPYC).", "searches for saddles and their ends with a learned potential, and not DFT, 3 runs (164 atoms): 28 to 532 s each on one shared H100.", "relaxations with a learned potential, and not DFT, 2 runs (162 to 164 atoms): 20 to 39 s each on one shared H100.", "checks of the proposed structures with the learned potential PET-MAD and D3(BJ), 2 runs (164 atoms): 48 to 795 s each on 8 vCPUs (AMD EPYC).", "search for the lowest product with the learned potential PET-MAD and D3(BJ) (164 atoms): 648 s on 16 vCPUs (AMD EPYC).", "single points of a molecule or a capped cluster in HSE06-D3(BJ), ωB97M-V, r²SCAN+rVV10, in a triple-zeta basis, in PySCF, 3 runs (2 to 17 atoms): 8 to 102 s each on 8 vCPUs (AMD EPYC, Intel Xeon).", "single points of a molecule or a capped cluster in HSE06-D3(BJ), ωB97M-V, r²SCAN+rVV10, in a triple-zeta basis, in PySCF, 7 runs (20 to 22 atoms): 172 to 246 s each on 16 vCPUs (AMD EPYC, Intel Xeon)."]}